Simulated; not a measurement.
{"property": "core-level binding energies and their shifts (XPS)", "surface": "dried amorphous SiO₂, with strained, exposed Si and 1.4 free OH per nm²", "species": "SiHMe3 (trimethylsilane), adsorbed whole. 1 of its H is bonded to 1 Si of the surface.", "structure_from": "r²SCAN+rVV10 in our DFT code relaxed it, after a search with a learned potential. It's the lowest structure found in which the adsorbate stays whole, but the search also met a lower product of a reaction.", "series": ["Core levels after adsorption of trimethylsilyl compounds, Me3SiX, on dried amorphous SiO₂, with strained, exposed Si and 1.4 free OH per nm², changing the group X", "Core levels after adsorption of the methylsilanes on dried amorphous SiO₂, with strained, exposed Si and 1.4 free OH per nm², changing the number of methyl groups", "Core levels after adsorption of SiHMe3 on amorphous SiO₂, changing how the surface is ended"], "slab": "The slab was cut from a glass that the learned potential PET-MAD-S 1.6 quenched from the melt, and that r²SCAN+rVV10 relaxed to zero stress. Its lower part is held, and the cut bonds there are capped with H or OH. That potential chose which silanols to condense, and annealed the top, and r²SCAN+rVV10 then chose among several forms. Here its cell has 58 O, 30 Si, 18 H and 3 C in all, on 1.45 nm², which makes 0.69 of the added species per nm². This is one patch of 1.5 nm² of one glass, whose sites differ from each other and from other patches'. It has strained small rings, and hollows about 5 Å deep. Its two silanols are a vicinal pair, with no hydrogen bond. One top Si is strongly flattened, and may be unusually reactive. The clean face is metastable, as a rearranged form of a slab of 95 atoms lies about 2.4 eV lower in r²SCAN+rVV10.", "definition": "A binding energy is the energy that takes one electron out of that atom's core shell, with the other electrons relaxed and the nuclei held, as in the main line of an X-ray photoelectron spectrum (XPS). It counts from the clean face's vacuum level, with the substrate's own lines held where they are on the clean face, as spectra are aligned in practice. A measured spectrum counts from the sample's Fermi level, and so lies several eV lower, so it's the distances between the lines here, the substrate's included, that compare with one. A shift is this line less the other, so that a positive one is a higher binding energy. Its initial-state part is the change in the depth of the shell's Kohn–Sham level without a hole, and its final-state part is the rest, which is negative where the hole is better screened. Satellites, multiplets and vibrations are left out.", "method": "Plane-wave PAW DFT in VASP 6.6.1, in r²SCAN, HSE06 and PBEsol, all on that one structure, with a cutoff of 450 eV, real-space projectors, Gaussian smearing of 0.05 eV, the Γ point, and the Coulomb kernel cut off across the vacuum. The PAW files are O, Si_GW, H and C. Each energy is the difference of two self-consistent total energies, with and without the hole (ΔSCF). The hole is spherical and has no spin, and the rest of the core is frozen. The runs have no spin. The electron leaves the slab. Our own classical correction turns the thin slab, with a hole in every cell, into a thick solid with one hole. It treats the hole as a charge in a layered dielectric (after Komsa and Pasquarello, Phys. Rev. Lett. 110, 095505, 2013), whose permittivity is the slab's own answer to a field in r²SCAN. With a hole the bands' fillings are held, with few or no empty bands, so VASP's warnings of too few bands and of their order are expected. The energy is minimised until a step gains under 3 meV, or for at most 16 steps (twice, if those still gain over 30), in PBEsol from the ground state's orbitals, and then in each other functional from the last one's. That aims at the state which grows out of the ground state, though where the hole pulls an empty level down, electrons can drift into it. Charges are Bader's, from critic2, and count the hole's own. They're only a rough guide to a shift, since a hole makes its atom's basin swell, and the border between two atoms of one element moves easily. So a species' gain of Bader electrons overstates what the hole draws from the slab, most of all where its atom is bonded to the surface. A bond here is a distance within about 0.4 Å of the sum of two covalent radii.", "scale": "The calculation gives only differences, so each functional is made to match one measured line of each element, which no shift depends on: Si 2p3/2 at 107.1 eV in SiH4 gas (our estimate from the 107.3 eV that Ozaki et al., 2016 give for Si 2p, which we take for the doublet's centre); C 1s at 290.84 eV in CH4 gas (as given by Wang and Chong, 2025); O 1s at 539.9 eV in H2O gas (as given by Ozaki et al., 2016).", "known_errors": "Our lab check was on OH, water and small molecules on oxides, half of them on TiO₂. r²SCAN missed 14 measured shifts between two lines of one element in one sample by 0.30 eV on average, or 11% of their mean size (HSE06 by 0.31 eV and PBEsol by 0.29 eV), and by 1.1 at most, and had the right sign in 14 of the 14 of 0.2 eV or more. It missed 4 distances between lines of unlike elements by 0.34 eV on average, or 0.16% (HSE06 by 0.26 eV and PBEsol by 0.53 eV), and by 0.5 at most. That met our own marks. It had no case like this one, with such a species on this sort of substrate, so these values' errors may be larger. On the molecules by which we chose the PAW files, r²SCAN's shifts differed on average from those of all-electron PySCF, whose whole core relaxes, by 0.18 eV for Si (7%; 6 molecules; 0.11 eV in the final-state part alone), 0.05 eV for C (1%; 10 molecules; 0.03 eV in the final-state part alone) and 0.03 eV for O (2%; 8 molecules; 0.05 eV in the final-state part alone). In tests on a few insulators and semiconductors, a line moved by 0.03 eV on average and 0.16 at most with the holes twice as far apart, at the same coverage (21 holes, in PBEsol); by 0.03 eV on average and 0.10 at most with a thicker slab (9 holes, in PBEsol); by 0.01 eV on average and 0.08 at most with a finer k-mesh (15 holes, in PBEsol); by 0.03 eV on average and 0.13 at most with a cutoff of 600 eV and exact projectors (9 holes, in r²SCAN). Between our thin slabs of one compound, the distance of the substrate's own lines from each other varies by up to about 0.4 eV (0.7 in SrTiO₃). No shift of a surface species from a free molecule was checked against measurements, and such a one also has the error of the face's vacuum level. The lines are for this coverage, and include the field of the species in the other cells. In three PBEsol tests outside metals, a quarter of the coverage moved a line by 0.14 to 0.37 eV, or 14 to 27% of the species' change to the vacuum level. A line also depends on its structure: bonds 0.02 Å shorter moved one molecule's Hf 4f by 0.22 eV.", "substrate": {"about": "Its own lines are of a hole on one atom near the clean slab's middle, which is only 5 Å under its outermost atoms, moved by their initial-state shifts to the mean of that element's atoms there.", "binding_energy_eV": {"Si 2p3/2": {"r²SCAN": 108.81, "HSE06": 108.85, "PBEsol": 108.57}, "O 1s": {"r²SCAN": 538.17, "HSE06": 538.16, "PBEsol": 538.18}}, "standard_deviation_of_those_atoms'_levels_in_r²SCAN_eV": {"Si": 0.18, "O": 0.16}, "electronic_permittivity_in_the_slab's_middle_in_r²SCAN": 2.3, "change_of_the_vacuum_level_from_the_clean_face's_in_r²SCAN_eV": -0.88}, "lines": [{"line": "Si 2p3/2", "atom": "Si1", "which_is": "Si in SiHMe3, bonded to H and 3 C", "atoms_like_it_with_itself": 1, "bond_lengths_ang": {"H": [1.56], "C": [1.85, 1.85, 1.86]}, "height_over_the_clean_face's_outermost_heavy_atom_ang": 1.1, "binding_energy_eV": {"r²SCAN": 107.07, "HSE06": 107.14, "PBEsol": 107.0}, "shifts": [{"from": "the substrate's own line", "eV": {"r²SCAN": -1.74, "HSE06": -1.71, "PBEsol": -1.57}, "initial-state_part_in_r²SCAN_eV": -1.23, "final-state_part_in_r²SCAN_eV": -0.51}, {"from": "free SiHMe3's Si bonded to H and 3 C", "eV": {"r²SCAN": 1.1, "HSE06": 1.15, "PBEsol": 1.01}, "initial-state_part_in_r²SCAN_eV": 2.01, "final-state_part_in_r²SCAN_eV": -0.91}], "in_r²SCAN": {"bader_charge_without_and_with_the_hole_e": [2.75, 1.75], "species'_gain_of_bader_electrons_with_the_hole": 0.13, "correction_for_the_hole's_images_already_included_eV": 2.42}}, {"line": "C 1s", "atom": "C2", "which_is": "C in SiHMe3, bonded to 3 H and Si", "atoms_like_it_with_itself": 3, "bond_lengths_ang": {"H": [1.09, 1.09, 1.09], "Si": [1.85]}, "height_over_the_clean_face's_outermost_heavy_atom_ang": 1.0, "binding_energy_eV": {"r²SCAN": 290.48, "HSE06": 290.52, "PBEsol": 290.47}, "shifts": [{"from": "free SiHMe3's C bonded to 3 H and Si", "eV": {"r²SCAN": 0.56, "HSE06": 0.58, "PBEsol": 0.48}, "initial-state_part_in_r²SCAN_eV": 1.36, "final-state_part_in_r²SCAN_eV": -0.8}], "in_r²SCAN": {"bader_charge_without_and_with_the_hole_e": [-0.79, -1.4], "species'_gain_of_bader_electrons_with_the_hole": 0.08, "range_of_the_like_atoms'_initial-state_shifts_from_this_one_eV": [-0.34, 0.03], "correction_for_the_hole's_images_already_included_eV": 2.42}}, {"line": "Si 2p3/2", "atom": "Si3", "which_is": "surface Si bonded to 4 O and H", "atoms_like_it_with_itself": 1, "bond_lengths_ang": {"O": [1.68, 1.71, 1.72, 1.72], "H": [1.7]}, "height_over_the_clean_face's_outermost_heavy_atom_ang": -1.5, "binding_energy_eV": {"r²SCAN": 109.29, "HSE06": 109.4, "PBEsol": 108.99}, "shifts": [{"from": "the substrate's own line", "eV": {"r²SCAN": 0.47, "HSE06": 0.55, "PBEsol": 0.42}, "initial-state_part_in_r²SCAN_eV": 0.9, "final-state_part_in_r²SCAN_eV": -0.43}], "in_r²SCAN": {"bader_charge_without_and_with_the_hole_e": [3.17, 3.13], "correction_for_the_hole's_images_already_included_eV": 2.22}}], "agreement_of_the_functionals": {"shifts_whose_sign_they_agree_on": 4, "shifts_whose_sign_they_disagree_on": 0, "their_mean_span": "0.14 eV, or 14% of the shifts' mean size"}, "clean_face's_top_atoms'_binding_energies_in_r²SCAN_eV": ["Si bonded to 4 O, 1.1 Å deep: 109.34"], "structure": {"about": "In Å, with z along the outward normal. The atoms with lines are numbered, and the rest of the species and the slab's nearest atoms follow.", "cell_ang": [[12.048, 0.0, 0.0], [-0.184, 12.041, 0.0], [0.0, 0.0, 24.0]], "atoms": ["Si1 0.00 0.00 0.00", "C2 1.85 -0.06 -0.08", "Si3 -0.93 1.29 -2.64", "H -0.35 1.11 -1.04", "C -0.87 -1.57 -0.42", "H -1.95 -1.43 -0.51", "H -0.69 -2.30 0.38", "H -0.51 -2.00 -1.35", "C -0.65 0.81 1.55", "H -1.73 0.94 1.49", "H -0.19 1.78 1.72", "H -0.43 0.18 2.41", "H 2.31 0.85 0.30", "H 2.22 -0.90 0.51", "H 2.20 -0.20 -1.11", "O 0.06 2.29 -3.55", "O -1.59 2.71 -1.95", "O 0.08 -0.06 -3.02", "O -2.42 0.45 -2.52", "O -2.22 1.76 -5.00", "O 2.19 -1.73 -3.48", "O 4.39 -1.71 -2.10", "O 1.99 -3.46 -1.62", "Si -2.91 3.53 -2.34", "Si 3.13 -2.69 -2.58", "Si 0.18 3.02 -4.97", "Si 1.23 -0.54 -4.07", "Si -4.03 0.84 -2.68", "O -2.72 -4.39 -1.41", "O -0.33 -5.14 -1.87", "O -2.07 -0.87 -4.89", "O -4.13 2.39 -2.08", "Si 1.27 -4.90 -2.04", "Si -3.01 0.37 -5.28", "O 2.26 0.64 -4.51", "H -3.68 -4.41 -1.48"]}, "run_times": ["the ground state of a slab in VASP, in PBEsol and then r²SCAN and then HSE06, with its answer to a field (109 atoms): 847 s on 16 vCPUs (AMD EPYC).", "a core hole of a slab in VASP, in PBEsol and then r²SCAN and then HSE06, 3 runs (109 atoms): 550 to 804 s each on 16 vCPUs (AMD EPYC)."]}